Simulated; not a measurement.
{"formula": "K3Cu3Nb2S8", "space_group": "C2/c", "property": "spin–orbit splittings at the band edges", "method": {"name": "r²SCAN with spin–orbit coupling", "program": "dft", "known_error": "In our tests on 11 semiconductors with no atom heavier than tellurium, r²SCAN's split-off energies were typically 5% under the measured ones (in Carrier and Wei, arXiv:cond-mat/0403409), while its gaps are usually too narrow, and its spin splittings have had only one test against measurement (Sakano et al., arXiv:1205.3005)."}, "notes": ["The bands, and so the gap, were made self-consistent with spin–orbit coupling, with no atom moved.", "The crystal has an inversion, which with time reversal keeps every level twofold, so no band's spins are split.", "Coordinates of k are in the reciprocal axes of the conventional cell.", "The remaining notes are on the crystal's structure and ground state.", "r²SCAN+rVV10 puts Cu's and Ag's filled d levels too high, so such a compound's gap is typically 0.6 to 1.1 eV too narrow, and can close."], "values": {"r²SCAN_gap_without_the_coupling_eV": 2.08, "r²SCAN_gap_with_the_coupling_eV": 2.07, "valence_top_at": "near k = (0, 0.5, 0)", "conduction_bottom_at": "zone-boundary point k = (1, 0, 0)", "valence_spin_splitting_meV": 0, "valence_spin_splitting_coefficient_α_eV_Å": 0, "conduction_spin_splitting_meV": 0, "conduction_spin_splitting_coefficient_α_eV_Å": 0}, "structure": {"cell": {"a": 23.25, "b": 5.508, "c": 14.229, "beta": 121.36}, "sites": [["K", "4a", 0, 0, 0], ["K", "8f", 0.1879, 0.4734, 0.0913], ["Cu", "4e", 0, 0.73, 0.25], ["Cu", "8f", 0.1232, 0.226, 0.2817], ["Nb", "8f", 0.1276, 0.2743, 0.7818], ["S", "8f", 0.0376, 0.4872, 0.1593], ["S", "8f", 0.0915, 0.0366, 0.8751], ["S", "8f", 0.1581, 0.0195, 0.6878], ["S", "8f", 0.2134, 0.4737, 0.3944]], "relaxed_in": "r²SCAN+rVV10", "starting_structure": "a calculated one from the Materials Project"}, "ground_state": {"method": "r²SCAN+rVV10", "program": "dft", "energy_above_hull_meV_per_atom": 0, "magnetic_order": "none"}, "notes_on_the_results": {"notes": ["Without the coupling, neither edge is a threefold level that lies clear of the other bands, so no split-off energy is given."]}, "run_times": {"this_property": ["r²SCAN single point (32 atoms, 16 k-points): 24 s on 4 vCPUs (AMD EPYC).", "r²SCAN single point (32 atoms, 60 k-points): 20 s on 16 vCPUs (AMD EPYC).", "r²SCAN single point with band energies, 3 runs (32 atoms, 16 k-points): from 27 s (bands at 33 k-points) to 37 s (bands at 60 k-points) on 16 vCPUs (AMD EPYC), summing to 93 s.", "r²SCAN+SOC single point with band energies (32 atoms, 16 k-points, with a search for the band edges over many further k-points): 54 s on 16 vCPUs (AMD EPYC).", "Together these used 46 vCPU-minutes."]}}